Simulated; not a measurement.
{"formula": "RbBa2Ni2F9", "space_group": "R3m", "property": "effective masses", "method": {"name": "r²SCAN+U without spin–orbit coupling or phonons, as the bare bands' conductivity masses, averaged over each edge's carriers at 300 K", "program": "The DFT code and BoltzTraP2 26.3.1"}, "notes": ["A carrier's mass is the harmonic mean over directions.", "The distance to the next band is the least at one k-point, among the states within 0.1 eV of the edge.", "A density-of-states mass is that of one band with both spins which would hold as many carriers.", "The moments are held in their order, which a real crystal may have lost at 300 K. Another order, even of nearly the same energy, can halve or double a heavy mass.", "Values are capped at 50 mₑ. A heavier mass is only rough, and the interpolation's noise can make it far too light.", "These masses can depend strongly on the U, and with the same U two codes differed by a quarter in one of our tests. Real carriers in such a crystal may hop as small polarons, which are left out.", "Coordinates of k are in the reciprocal axes of the conventional cell.", "The remaining notes are on the crystal's structure and ground state.", "In our tests on five chlorides and bromides, the gap in r²SCAN with a U was up to 1.5 eV too narrow. We have tested no fluoride, whose gap may be several eV too narrow.", "r²SCAN+U can choose the wrong magnetic order, or give one to a crystal that really has none."], "caution": "Some of these results are doubtful; see the notes after them.", "values": {"electron_mass_mₑ": 11, "electron_masses_by_direction_mₑ": {"in the ab plane": 7.5, "along c": "over 50"}, "electron_density_of_states_mass_mₑ": 14, "effective_density_of_conduction_states_at_300_K_per_cm3": 1.3e+21, "conduction_bottom_at": "zone-boundary point k = (0.5, 0, 0.5)", "distance_to_the_next_conduction_band_of_its_spin_eV": 0.05, "distance_to_the_conduction_bottom_of_the_other_spin_eV": 0.02, "hole_mass_mₑ": "over 50", "hole_masses_by_direction_mₑ": {"in the ab plane": "over 50", "along c": "over 50"}, "hole_density_of_states_mass_mₑ": 33, "effective_density_of_valence_states_at_300_K_per_cm3": 4.8e+21, "valence_top_at": "zone-boundary point k = (0.5, 0, 0.5)", "distance_to_the_next_valence_band_of_its_spin_eV": 0.0, "distance_to_the_valence_top_of_the_other_spin_eV": 0.04}, "structure": {"cell": {"a": 5.787, "c": 20.94}, "sites": [["Rb", "3a", 0, 0, 0], ["Ba", "3a", 0, 0, 0.2152], ["Ba", "3a", 0, 0, 0.421], ["Ni", "3a", 0, 0, 0.6072], ["Ni", "3a", 0, 0, 0.8243], ["F", "9b", 0.1622, 0.8378, 0.5457], ["F", "9b", 0.1628, 0.8372, 0.3195], ["F", "9b", 0.1685, 0.8315, 0.7773]], "relaxed_in": "r²SCAN+U (U = 2.4 eV on Ni)", "starting_structure": "a calculated one from the Alexandria database"}, "ground_state": {"method": "r²SCAN+U", "program": "dft", "energy_above_hull_meV_per_atom": 3, "magnetic_order": "ferrimagnetic"}, "notes_on_the_results": {"notes": ["Electrons, whose edge lies at the zone-boundary point k = (0.5, 0, 0.5): 7.50 mₑ in the ab plane and 160 along c, with a harmonic mean of 11.0. Their density-of-states mass, that of one band with both spins which would hold as many carriers as all their valleys do, is 13.9 mₑ. At the edge's own wavevector, the next band of its spin lies 0.20 eV higher. Among the states within 0.1 eV of the edge, that vertical distance falls to about 0.05 eV. The other spin's edge lies about 0.02 eV higher.", "Holes, whose edge lies at the zone-boundary point k = (0.5, 0, 0.5): 96 mₑ in the ab plane and 300 along c, with a harmonic mean of 120. Their density-of-states mass, that of one band with both spins which would hold as many carriers as all their valleys do, is 33.1 mₑ. At the edge's own wavevector, the next band of its spin lies 0.06 eV lower. Among the states within 0.1 eV of the edge, that vertical distance falls to zero. The other spin's edge lies about 0.04 eV lower.", "The remaining notes are on the crystal's structure and ground state.", "Its opposed Ni moments are equal, as in an antiferromagnet, and it counts as ferrimagnetic only because no symmetry relates their sites."], "on_the_method": {"known_error": "We have no test on magnets or on bands as narrow as its electrons' and holes', whose masses depend strongly on the functional and the U, and whose real carriers often hop as small polarons."}}, "run_times": {"this_property": ["r²SCAN+U single point with band energies, 4 runs (14 atoms, 196 k-points, spin-polarised): from 27 s (bands at 32 k-points) to 93 s (bands at 320 k-points) on 16 vCPUs (Intel Xeon), summing to 4.6 min.", "BoltzTraP2, band interpolation and Boltzmann transport (14 atoms, 14 bands, 195 irreducible k-points): 7 s on 4 vCPUs (Intel Xeon).", "Together these used 75 vCPU-minutes."]}}